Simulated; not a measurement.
{"formula": "ErBO3", "space_group": "C2/c", "property": "dielectric response", "method": {"name": "r²SCAN perturbation theory, at 0 K", "program": "our DFT code", "known_error": "In our tests against measurements, in r²SCAN, electronic permittivities of main-group and closed-shell compounds were typically 4% too high (65 crystals), and static ones under 20 were 4% off (85, mostly measured at room temperature); in oxides with 4f in the core, three electronic ones were within 7% and four static ones under 30 were 1 to 22% off."}, "notes": ["The indices and the reflectance, at normal incidence, hold well below the gap and above the vibrations, and the polarisability is by Clausius and Mossotti's relation. A single permittivity is a mean over directions, and the single index and the reflectance follow from the mean electronic permittivity. The principal indices are listed lowest first, and the birefringence is their spread.", "Tensors have x along a and y in the plane of a and b, and a Born tensor is that of the atom at its site's listed position, with a row for each direction of the field. An element's sites are numbered in the structure's order.", "The listed frequencies are harmonic, at Γ and transverse, with each degenerate set given once. Stability away from Γ wasn't calculated.", "The remaining notes are on the crystal's structure and ground state.", "Er is calculated as trivalent, with its 4f electrons held in the core, so their moment and levels are left out. Its PAW file is pslibrary's, regenerated with an added f projector that was set by agreement with VASP.", "The gap in r²SCAN is usually too narrow, but the 4f levels that are left out, above all Pr's and Tb's, can really lie inside a wide gap, and make the real one narrower still."], "values": {"static_permittivity": 11.7, "electronic_permittivity": 3.33, "ionic_permittivity": 8.33, "refractive_index": 1.82, "principal_refractive_indices": [1.819, 1.82, 1.835], "birefringence": 0.016, "reflectance_below_the_gap": 0.085, "electronic_polarisability_Å3_per_formula_unit": 5.52, "static_permittivity_tensor": [[12.6, 0, 0.18], [0, 12.8, 0], [0.18, 0, 9.52]], "electronic_permittivity_tensor": [[3.31, 0, 0.01], [0, 3.31, 0], [0.01, 0, 3.37]], "born_charges_e": [{"site": "Er1", "mean": 3.84, "tensor": [[4.1, -0.32, 0.25], [-0.32, 3.69, -0.13], [0.17, -0.09, 3.72]]}, {"site": "Er2", "mean": 3.77, "tensor": [[3.71, -0.15, -0.06], [-0.15, 3.89, -0.05], [-0.05, -0.04, 3.71]]}, {"site": "B1", "mean": 2.46, "tensor": [[2.2, 0, 0.01], [0, 2.27, 0], [0, 0, 2.92]]}, {"site": "B2", "mean": 2.48, "tensor": [[2.26, -0.02, -0.01], [-0.03, 2.23, 0], [-0.01, 0, 2.94]]}, {"site": "O1", "mean": -2.01, "tensor": [[-2.51, 0, 0], [0, -1.32, 0], [0, 0, -2.19]]}, {"site": "O2", "mean": -2.11, "tensor": [[-1.8, 0.02, -0.02], [-0.02, -2.35, 0.57], [-0.02, 0.62, -2.2]]}, {"site": "O3", "mean": -2.02, "tensor": [[-1.64, -0.52, -0.01], [-0.52, -2.23, 0.01], [0.01, 0, -2.21]]}, {"site": "O4", "mean": -2.14, "tensor": [[-2.23, 0.25, 0.47], [0.25, -1.95, -0.28], [0.52, -0.31, -2.26]]}, {"site": "O5", "mean": -2.11, "tensor": [[-2.2, 0.26, -0.51], [0.22, -1.92, 0.29], [-0.54, 0.31, -2.22]]}], "infrared_active_frequencies_cm-1": [84, 89, 110, 125, 130, 134, 149, 150, 197, 200, 212, 214, 239, 246, 247, 266, 292, 331, 386, 392, 397, 402, 425, 436, 483, 494, 565, 574, 615, 660, 685, 691, 717, 724, 793, 842, 856, 915, 917, 992, 1010, 1019, 1029, 1047, 1068], "permittivity_that_each_adds": [0.01, 0.01, 0.1, 0.03, 0.44, 0.18, 0.27, 0.07, 0.0, 0.05, 2.11, 2.01, 0.04, 0.01, 0.61, 0.1, 0.13, 0.73, 0.02, 0.0, 0.07, 0.05, 0.0, 0.02, 0.0, 0.0, 0.0, 0.01, 0.0, 0.0, 0.0, 0.0, 0.01, 0.0, 0.0, 0.38, 0.36, 0.03, 0.04, 0.03, 0.0, 0.37, 0.0, 0.0, 0.02], "other_optical_frequencies_cm-1": [114, 131, 135, 138, 154, 160, 200, 263, 264, 268, 274, 301, 303, 313, 386, 389, 399, 418, 419, 433, 440, 514, 524, 567, 573, 624, 673, 687, 697, 726, 731, 793, 849, 856, 917, 918, 999, 1010, 1023, 1059, 1061, 1220], "highest_polar_longitudinal_frequency_cm-1": 1212}, "measured": ["Measured on ErBO3 (phase not stated): refractive index 1.825 (at 589 nm, greatest principal value).", "Measured on ErBO3 (phase not stated): refractive index 1.816 (at 589 nm, middle principal value)."], "structure": {"cell": {"a": 11.207, "b": 6.481, "c": 9.479, "beta": 112.79}, "sites": [["Er", "4c", 0.25, 0.25, 0], ["Er", "8f", 0.0855, 0.2442, 0.4994], ["B", "4e", 0, 0.8254, 0.25], ["B", "8f", 0.1205, 0.4617, 0.2467], ["O", "4e", 0, 0.3638, 0.25], ["O", "8f", 0.0487, 0.0651, 0.8929], ["O", "8f", 0.1091, 0.3078, 0.7481], ["O", "8f", 0.1256, 0.4078, 0.1011], ["O", "8f", 0.2235, 0.4066, 0.3892]], "relaxed_in": "r²SCAN", "starting_structure": "a measured one from the Crystallography Open Database"}, "ground_state": {"method": "r²SCAN", "program": "our DFT code", "energy_above_hull_meV_per_atom": 0, "magnetic_order_without_4f_moments": "none"}, "notes_on_the_results": {"notes": ["Of the 8.33 that the ions add to the mean permittivity, 2.11 comes from the vibration at 212 cm⁻¹ (kinetic energy 56% O and 35% Er), 2.01 from that at 214 cm⁻¹ (55% O and 36% Er) and 0.73 from that at 331 cm⁻¹ (81% O and 13% Er). The lowest vibration that adds 0.1 or more is at 130 cm⁻¹ (90% Er), and adds 0.44. The polar vibrations' mean frequency, weighted by what each adds and taken over inverse squares, is 217 cm⁻¹.", "The lowest optical vibration's kinetic energy is 97% Er, and the highest one's 71% B and 29% O.", "The structure's symmetry forbids piezoelectricity."]}, "run_times": {"this_property": ["Our DFT code, r²SCAN DFPT Γ-point phonons, permittivity and Born charges with their ground state (30 atoms, 30 k-points): 9.9 min on 16 vCPUs (AMD EPYC)."]}}